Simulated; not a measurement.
{"formula": "La3Si4", "space_group": "Immm", "property": "electron–phonon coupling and superconductivity", "method": {"name": "An attempt at harmonic phonons and their coupling to the electrons by linear response in r²SCAN, without spin–orbit coupling, and then at the isotropic Eliashberg equations, with an assumed μ* of 0.13, the conventional value (arXiv:cond-mat/9604124), which we take at the phonons' root mean square energy", "program": "dft", "known_error": "In our tests on 39 superconductors it gave 0.3 to 5.5 times the measured transition temperature, and typically 1.3 times, on 20 its λ was typically 1.5 times the value inferred from experiment, and a few metals that hardly superconduct, or don't, got transitions of up to 12 K."}, "notes": ["Spin fluctuations are left out, and if they are strong here they would lower the transition, or remove it."], "caution": "Some of these results are doubtful; see the notes after them.", "structure": {"cell": {"a": 4.01, "b": 4.579, "c": 18.288}, "sites": [["La", "2a", 0, 0, 0], ["La", "4j", 0.5, 0, 0.1823], ["Si", "4i", 0, 0, 0.4352], ["Si", "4j", 0.5, 0, 0.3603]], "relaxed_in": "r²SCAN", "starting_structure": "a calculated one from the Alexandria database"}, "values": {"electron_phonon_coupling_lambda": null, "superconducting_temperature_K": null}, "ground_state": {"method": "r²SCAN", "program": "dft", "energy_above_hull_meV_per_atom": 0, "magnetic_order": "ferromagnetic", "kind_of_order_is_decided_in_this_method": false}, "notes_on_the_results": {"notes": ["No value is given. The ground state has moments, which a run in PBEsol didn't keep, and this calculation is of the crystal without them.", "The run's numbers follow all the same. They may be far off.", "The DFT code relaxed the crystal again in r²SCAN, where its volume is 0.3% larger. Linear response gave its harmonic phonons and their coupling to the electrons, on a mesh that stands for a supercell 12 Å wide. The electrons' smearing of 0.4 eV, with which the phonons were calculated, can hide a weak charge-density wave. For the sums over the Fermi surface, the phonons and their coupling were interpolated onto a much denser mesh.", "Coupling: λ = 0.60, with 0.73 states per eV per atom at r²SCAN's Fermi level. The density of states is averaged over much less than 0.1 eV, and a mean over that range differs from it. The phonons that couple have a logarithmic mean of 18.0 meV and a root mean square of 22.6 meV, so λ⟨ω²⟩ = 306 meV². That product goes inversely as the mass of the atoms that move, so it weighs light atoms most, and compares the strength of scattering only between crystals of like masses. The highest phonon is 50.4 meV.", "Phonons under 19.6 meV give half of λ. By wavevector, the 44% of the zone that couples most strongly gives half. The three lowest of the 21 branches give 21%. By the atoms that move, La gives 0.29 and Si gives 0.31.", "Transition: the isotropic Eliashberg equations give 3.0 K with an assumed repulsion of μ* = 0.13 at the phonons' root mean square energy, 4.4 K with 0.10 and 1.9 K with 0.16. McMillan's formula gives 3.4 K, and Allen and Dynes's 3.4 K.", "The anisotropic equations, which let the gap vary over the Fermi surface as it can in a clean crystal, and follow the density of states away from the Fermi level, give 3.6 K. At a quarter of that temperature, the middle 90% of the states at the Fermi level have gaps of 0.40 to 0.68 meV, a spread of 52% of their mean.", "The coupling makes the electrons 1 + λ = 1.60 times as heavy, and with that their heat capacity over the temperature is γ = 19.26 mJ/(mol K²) per formula unit. The bands alone give a plasma energy of E = 3.1 eV and a Fermi speed of v = 0.35 × 10⁶ m/s, in the mean over directions. Without defects, the London penetration depth is then ħc√(1 + λ)/E = 80 nm. Mitrović's fit gives a superconducting gap of Δ = 0.459 meV for the isotropic transition, and so a coherence length of ħv/(πΔ(1 + λ)) = 99.6 nm.", "With an eighth of the points on the mesh for the Fermi surface, λ comes out within 1%, and the transition within 0.1 K. The full mesh's density of states is within 3% of the converged one. The phonons' own mesh wasn't refined. The phonons were calculated directly at none of the wavevectors that would double the primitive cell, so an instability there could be missed.", "The remaining notes are on the crystal's structure and ground state.", "The magnetic order is undecided, since a rougher run with opposed spins, which are slight within the atomic spheres, ended near or below parallel spins and wasn't followed up. DFT often gives a metal weak moments that the real one lacks, so this one's may not be real."]}, "run_times": {"this_property": ["r²SCAN single point, 2 runs (7 atoms): 7 s (64 k-points) and 17 s (512 k-points) on 4 vCPUs (Intel Xeon).", "r²SCAN relaxation (7 atoms, 243 k-points, 5 steps): 12 s on 16 vCPUs (Intel Xeon).", "r²SCAN DFPT electron–phonon coupling with its ground state, Boltzmann resistivity and Eliashberg equations (7 atoms, 243 k-points, 9-point q-mesh, 4,608-point fine k- and q-mesh): 32 min on 60 vCPUs (Intel Xeon).", "Together these used 33 vCPU-hours."]}}